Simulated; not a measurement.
{"formula": "CuSeO3", "space_group": "C2/m", "property": "band gap", "method": {"name": "HSE06, without phonons or spin–orbit coupling", "program": "dft", "known_error": "In our tests on nine magnetic oxides of copper, HSE06's gap was always wider than the measured one, by 1.4 eV on average."}, "notes": ["Whether the gap is direct is judged in the zone of the magnetic cell, which is twice as large as the crystal's primitive cell and folds its bands.", "Excitations within a partly filled d shell can absorb light far below this gap.", "The remaining notes are on the crystal's structure and ground state.", "r²SCAN binds monovalent Cu in oxides too weakly against divalent Cu and the metal, by about 0.1 eV for each Cu atom in our test against measurement. So it makes Cu₂O unstable against CuO and Cu, though the real one is stable.", "r²SCAN+rVV10 can choose the wrong magnetic order, or give one to a crystal that really has none."], "structure": {"cell": {"a": 5.229, "b": 8.18, "c": 6.496, "beta": 105.79}, "sites": [["Cu", "4g", 0, 0.1802, 0], ["Se", "4i", 0.3281, 0, 0.6892], ["O", "4i", 0.0882, 0, 0.8312], ["O", "8j", 0.0252, 0.3376, 0.7872]], "relaxed_in": "r²SCAN+rVV10", "starting_structure": "a calculated one from the Alexandria database"}, "values": {"band_gap_eV": 3.13, "gap_type": "indirect, but nearly direct", "least_direct_gap_eV": 3.14, "sizes_of_the_largest_moments_within_atomic_spheres_μB": {"Cu": 0.75}}, "measured": ["Measured on CuSeO3 (phase not stated): band gap 3.9 eV.", "Measured on SeCuO3 (monoclinic, P21/c): ordered moment 0.46 μB (for Cu, 1.5 K, neutron diffraction).", "Measured on SeCuO3 (monoclinic, P21/c): ordered moment 0.73 μB (for Cu, 1.5 K, neutron diffraction).", "Measured on CuSeO3 (P21/c): ordered moment 0.73 μB (for Cu, the larger of two copper sites' moments, at 1.5 K, by neutron diffraction, on a powder and a single crystal)."], "ground_state": {"method": "r²SCAN+rVV10", "program": "dft", "energy_above_hull_meV_per_atom": 36, "band_gap_eV": 1.07, "magnetic_order": "antiferromagnetic"}, "notes_on_the_results": {"notes": ["The remaining notes are on the crystal's structure and ground state.", "The crystal lies 36 meV per atom above another structure of this formula, one from the Materials Project in space group Pbca."]}, "run_times": {"this_property": ["HSE06 single point with band energies (20 atoms, 36 k-points, bands at 7 k-points, spin-polarised): 62 s on 16 vCPUs (Intel Xeon)."]}}